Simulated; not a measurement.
{"formula": "Sc2Co2In", "space_group": "Cmmm", "property": "magnetocrystalline anisotropy and orbital moments", "method": {"name": "r²SCAN with spin–orbit coupling, in the projected form, by second variation, summed by tetrahedra", "program": "dft", "known_error": "On 20 ferromagnetic metals in our tests, given their measured structures and orders, it had the measured easy direction for 16 and the anisotropy constant within a factor of two for 10, but another order can reverse its sign. r²SCAN has no unique form for spins that can tilt. On 60 random magnets with small cells, in the DFT code but with smearing, older PAW data and coarser k-meshes, the spin–orbit part in its multicollinear form, which we trust less, differed from the projected form's by a median of 21%, and had the other sign for 6. In the projected form, second variation came within 10% of self-consistent runs for 56 of the 58 of those that had both."}, "notes": ["The anisotropy field is 2K/M, the magnetic hardness is √(K/μ₀M²), and the bound on the energy product is for a coercivity as large as that field.", "The anisotropy is for 0 K, and includes the dipolar energy. We haven't tested the orbital moments against measurements.", "The remaining notes are on the crystal's structure and ground state.", "r²SCAN puts the magnetic metals Cr, Fe and Co too low in energy beside many of their compounds, so one that has been made can seem unstable, most of all where that element is among its competing phases.", "r²SCAN can give a metal moments that are too large, or that the real one lacks, and can choose the wrong order."], "structure": {"cell": {"a": 3.659, "b": 14.052, "c": 3.428}, "sites": [["Sc", "4i", 0, 0.1373, 0], ["Co", "4j", 0, 0.3007, 0.5], ["In", "2c", 0.5, 0, 0.5]], "relaxed_in": "r²SCAN", "starting_structure": "a calculated one from the Alexandria database"}, "values": {"anisotropy_constant_MJ_per_m3": 0.086, "anisotropy_energy_meV_per_magnetic_atom": 0.024, "easy_axis": "b", "hard_axis": "a", "direction_is_clear_of_the_k_point_error": true, "anisotropy_field_T": 0.88, "magnetic_hardness_parameter": 1.34, "bound_on_the_energy_product_kJ_per_m3": 12, "spin_magnetisation_T": 0.25, "orbital_moments_μB": {"spins along b": {"Sc": -0.007, "Co": 0.059}, "spins along c": {"Sc": -0.008, "Co": 0.055}}}, "ground_state": {"method": "r²SCAN", "program": "dft", "energy_above_hull_meV_per_atom": 52, "magnetic_order": "ferromagnetic"}, "notes_on_the_results": {"notes": ["Spin–orbit coupling is added to the collinear state by second variation. In r²SCAN the spin moments within atomic spheres are Sc −0.19, Co 1.36 μB.", "The easiest direction is b. Spins along c cost 0.0236 meV per magnetic atom more, and along a, the hardest, 0.1388. The barrier between the first two is K = 0.086 MJ/m³, to within about 0.033 from the k-points and how they are summed.", "In meV per magnetic atom, the energy along c less that along b is made of +0.0223 from spin–orbit coupling in second variation with smearing, −0.0002 from removing the smearing and +0.0016 from the dipolar fields between the atoms (without a sample's shape). Half the change in each element's spin–orbit energy is Sc −0.0027, Co +0.0127, In +0.0130. That splits what two elements cause together equally between them, and would add up to the first part if second order were exact.", "Orbital moments are means over a site's atoms, projected on orthogonalised (Löwdin) atomic orbitals, in second variation, and positive where parallel to the atom's spin.", "The dipolar part is summed over the spin density of the run without spin–orbit coupling. It leaves out each atom's field on itself, taking an atom to be all the points that lie nearest to it. With touching spheres as the atoms, it would be +0.0028 meV per magnetic atom, in place of +0.0016.", "In its projected form, r²SCAN sees the spin density only along the direction that is being tested, so a tilt of the spins away from that direction has no exchange field.", "The finest k-mesh has 4,320 points. The directions' energies are summed on it by tetrahedra, which have no smearing but converge more slowly with the k-mesh. The density, the spin and orbital moments and the elements' shares have a Gaussian smearing of 0.1 eV. The PAW data and the cutoff, of 561 eV, are the defaults of the DFT code."]}, "run_times": {"this_property": ["r²SCAN single point (5 atoms, 540 k-points, spin-polarised): 19 s on 4 vCPUs (Intel Xeon).", "NumPy and SciPy, dipolar sum over the spin density: 2 s on 4 vCPUs (Intel Xeon).", "r²SCAN single point with force-theorem magnetic anisotropy, continued from the converged state (5 atoms, 540 k-points, 4,320-point k-mesh for the non-self-consistent bands, spin-polarised): 2.2 min on 4 vCPUs (Intel Xeon).", "Together these used 10 vCPU-minutes."]}}